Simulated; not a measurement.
{"material": "amorphous Nb₀.₇Zr₀.₃O₂.₃₅ on InGaAs₂", "family": "amorphous insulators on silicon, germanium and other cubic channels", "design": {"channel": "InGaAs2", "host": "Nb", "guest": "Zr", "share": 0.3, "nitrogen": 0}, "what": "one periodic stack of amorphous Nb₀.₇Zr₀.₃O₂.₃₅ and InGaAs₂(001), with two interfaces", "formula": "Ga24In24Nb28Zr12As40O106", "method": "A stack is periodic, with two abrupt interfaces on InGaAs₂(001), and has no native oxide, interlayer, hydrogen or fixed charge. Both of the channel's faces end in Ga and In. The insulator has just enough extra anions to take the electrons of the faces' cut bonds. The channel is an unstrained, ordered cell of eight atoms, and not a random alloy. The insulator was melted and quenched between the faces by the learned potential PET-MAD, with every mass set to 25 u, under restraints that keep the channel whole, its back bonds free of anions, the anions apart and the film unpolarised. Then r²SCAN relaxed it for up to about eight steps at one k-point, with the channel's inner planes held, and lined up the two sides by the potentials at their atoms. The insulator's edges are medians over 6 cells of the glass alone, which PET-MAD quenched and r²SCAN relaxed. They are from PBE0 with 1/ε∞ of exact exchange, in one snapshot of PET-MAD's zero-point and 300 K vibrations. The channel's edges are HSE06's at r²SCAN's lattice, with the valence edge raised as spin–orbit coupling raises r²SCAN's. The code is our DFT code, but for the channel's lattice and spin–orbit shift and the glass's ε∞, which are VASP's.", "check_against_measurements": {"summary": "This method failed its check, against internal photoemission from one group on 12 channels and photoemission from seven groups on silicon. Between channels, a change in the insulator's conduction edge over the channel's valence edge was 0.68 eV off (root mean square), where 0.5 was allowed and predicting no change gives 0.70. A change of insulator was 0.69 eV off for electrons, against 0.64, and 0.87 for holes, against 0.92. Without silica, both were about twice as far off as predicting no change. Against internal photoemission, the conduction edges of insulators other than silica lay 0.5 eV too low on silicon, on average, and 0.5 eV too high on germanium. Barriers for holes were 0.7 eV too high on average, and Al₂O₃'s and HfO₂'s on silicon 0.9 to 2.3 eV too high. Nine of the alloy channels weren't compared, SiGe among them. The channel's gap, which the barrier for electrons subtracts, is unchecked, as are the density, the permittivity and the bonds.", "properties": {}}, "caveats": ["The potential feels no long-range field, and it sets where the ions near the interface end up, and so the interface's dipole. Melting eight pairs again in r²SCAN moved their mean barriers by up to 0.7 eV, and the standard errors leave that out.", "A stack has a gap if r²SCAN gives it over 0.3 eV at its one k-point. The others are averaged in, and the mean is unsound if they are the majority.", "By our own rule, a cell is partly crystallised if its cations' strongest Bragg peak is over half a perfect crystal's. Glassy ones have 0.15 to 0.4 of it, and some lie between.", "The hybrid's gaps of these glasses can miss those of real films by about 2 eV either way. Silica's is 9.9 eV against a measured 8.9 (Afanas'ev and Stesmans, 2000)."], "this_stack": {"electron_barrier_ev": 1.636, "hole_barrier_ev": 3.16, "r2scan_gap_at_one_k_point_ev": 1.464}, "mean_of_all_stacks": {"electron_barrier_ev": 1.512, "hole_barrier_ev": 3.283, "percent_with_a_gap": 100.0}, "partly_crystallised": false, "strongest_bragg_peak_of_the_cations": 0.207, "mean_atom_of_the_channel_faces": {"bonds_to_insulator_anions": 2.188, "bonds_to_insulator_cations": 0.062, "bonds_along_the_face": 0.0, "share_with_under_four_bonds": 0.0}, "largest_force_left_ev_angstrom": 0.103, "quench_ps": 13.8, "structure_from_learned_potential": {"lattice_angstrom": [[11.782, 0.0, 0.0], [0.0, 11.782, 0.0], [0.0, 0.0, 34.766]], "sites_fractional": [["Ga", 0.9661, 0.0009, 0.4159], ["In", 0.2669, 0.243, 0.4282], ["Ga", 0.999, 0.4938, 0.4218], ["In", 0.2727, 0.7657, 0.4188], ["Ga", 0.4866, 0.9848, 0.423], ["In", 0.794, 0.2876, 0.4236], ["Ga", 0.4734, 0.4683, 0.4287], ["In", 0.7824, 0.7623, 0.4207], ["As", 0.1233, 0.3635, 0.3843], ["As", 0.3973, 0.129, 0.3812], ["As", 0.1139, 0.8818, 0.3816], ["As", 0.3883, 0.6152, 0.383], ["As", 0.6162, 0.3751, 0.3858], ["As", 0.8742, 0.1375, 0.3756], ["As", 0.6152, 0.8657, 0.3835], ["As", 0.8968, 0.6264, 0.3781], ["Ga", 0.0068, 0.2534, 0.3379], ["In", 0.2545, 0.0062, 0.34], ["Ga", 0.0047, 0.7545, 0.3379], ["In", 0.2463, 0.4956, 0.3401], ["Ga", 0.5065, 0.2544, 0.3395], ["In", 0.7412, 0.9954, 0.3386], ["Ga", 0.5016, 0.7464, 0.3393], ["In", 0.7481, 0.5027, 0.3407], ["As", 0.1151, 0.125, 0.2965], ["As", 0.385, 0.375, 0.2965], ["As", 0.1151, 0.625, 0.2965], ["As", 0.385, 0.875, 0.2965], ["As", 0.6151, 0.125, 0.2965], ["As", 0.885, 0.375, 0.2965], ["As", 0.6151, 0.625, 0.2965], ["As", 0.885, 0.875, 0.2965], ["Ga", 0.0, 0.0, 0.2542], ["In", 0.25, 0.25, 0.2542], ["Ga", 0.0, 0.5, 0.2542], ["In", 0.25, 0.75, 0.2542], ["Ga", 0.5, 0.0, 0.2542], ["In", 0.75, 0.25, 0.2542], ["Ga", 0.5, 0.5, 0.2542], ["In", 0.75, 0.75, 0.2542], ["As", 0.1151, 0.375, 0.2118], ["As", 0.385, 0.125, 0.2118], ["As", 0.1151, 0.875, 0.2118], ["As", 0.385, 0.625, 0.2118], ["As", 0.6151, 0.375, 0.2118], ["As", 0.885, 0.125, 0.2118], ["As", 0.6151, 0.875, 0.2118], ["As", 0.885, 0.625, 0.2118], ["Ga", 0.0, 0.25, 0.1694], ["In", 0.25, 0.0, 0.1694], ["Ga", 0.0, 0.75, 0.1694], ["In", 0.25, 0.5, 0.1694], ["Ga", 0.5, 0.25, 0.1694], ["In", 0.75, 0.0, 0.1694], ["Ga", 0.5, 0.75, 0.1694], ["In", 0.75, 0.5, 0.1694], ["As", 0.1151, 0.125, 0.1271], ["As", 0.385, 0.375, 0.1271], ["As", 0.1151, 0.625, 0.1271], ["As", 0.385, 0.875, 0.1271], ["As", 0.6151, 0.125, 0.1271], ["As", 0.885, 0.375, 0.1271], ["As", 0.6151, 0.625, 0.1271], ["As", 0.885, 0.875, 0.1271], ["Ga", 0.0059, 0.9962, 0.08], ["In", 0.2466, 0.2534, 0.0836], ["Ga", 0.001, 0.4996, 0.0851], ["In", 0.2446, 0.7575, 0.0807], ["Ga", 0.4957, 0.9968, 0.0838], ["In", 0.7575, 0.2444, 0.0876], ["Ga", 0.4952, 0.501, 0.0858], ["In", 0.7442, 0.7579, 0.0851], ["As", 0.1074, 0.3729, 0.0402], ["As", 0.3831, 0.1282, 0.0406], ["As", 0.1261, 0.8905, 0.0303], ["As", 0.3685, 0.6062, 0.0422], ["As", 0.6247, 0.3746, 0.0492], ["As", 0.8798, 0.131, 0.0391], ["As", 0.602, 0.8682, 0.0396], ["As", 0.8878, 0.6335, 0.0472], ["Ga", 0.9584, 0.2855, 0.9968], ["In", 0.2758, 0.0584, 0.9784], ["Ga", 0.0129, 0.732, 0.0005], ["In", 0.2157, 0.5024, 0.991], ["Ga", 0.5248, 0.2427, 0.0069], ["In", 0.7198, 0.0209, 0.0034], ["Ga", 0.5046, 0.7057, 0.0032], ["In", 0.7536, 0.5037, 0.008], ["O", 0.4508, 0.7307, 0.9551], ["O", 0.9477, 0.9002, 0.7631], ["O", 0.5572, 0.0214, 0.4689], ["O", 0.4315, 0.134, 0.597], ["O", 0.1847, 0.0532, 0.8321], ["O", 0.6456, 0.6138, 0.5437], ["Nb", 0.2815, 0.5427, 0.7107], ["Nb", 0.9686, 0.0197, 0.7301], ["Nb", 0.1246, 0.97, 0.6426], ["O", 0.6074, 0.1393, 0.9751], ["O", 0.7901, 0.2028, 0.9361], ["O", 0.1607, 0.2629, 0.8727], ["O", 0.7786, 0.7861, 0.6648], ["Nb", 0.1627, 0.6343, 0.4983], ["O", 0.4006, 0.9615, 0.9526], ["O", 0.0083, 0.2219, 0.9496], ["O", 0.9106, 0.2809, 0.6164], ["Nb", 0.867, 0.8536, 0.9265], ["O", 0.4949, 0.3578, 0.9741], ["Nb", 0.4402, 0.4133, 0.9277], ["O", 0.5437, 0.5205, 0.9088], ["O", 0.7399, 0.1984, 0.8677], ["Nb", 0.2911, 0.3148, 0.8382], ["O", 0.1271, 0.4932, 0.8333], ["O", 0.0849, 0.6131, 0.9753], ["Nb", 0.639, 0.1567, 0.9183], ["O", 0.2068, 0.6, 0.7578], ["O", 0.6209, 0.0128, 0.9003], ["O", 0.0914, 0.9932, 0.6954], ["O", 0.3196, 0.4267, 0.8016], ["O", 0.5632, 0.9493, 0.5671], ["O", 0.8246, 0.5388, 0.7181], ["O", 0.4191, 0.9929, 0.7722], ["O", 0.9986, 0.4452, 0.7765], ["O", 0.6413, 0.9337, 0.729], ["O", 0.5211, 0.9585, 0.8342], ["Nb", 0.3371, 0.5519, 0.6098], ["O", 0.7791, 0.5561, 0.9298], ["Nb", 0.8767, 0.4011, 0.7419], ["O", 0.9717, 0.5877, 0.8841], ["O", 0.9903, 0.0436, 0.6228], ["O", 0.3443, 0.491, 0.6583], ["Nb", 0.5804, 0.0945, 0.5921], ["O", 0.8898, 0.4135, 0.4436], ["Nb", 0.3776, 0.8377, 0.9211], ["O", 0.8107, 0.5116, 0.8223], ["O", 0.7675, 0.931, 0.5096], ["O", 0.0719, 0.9055, 0.488], ["O", 0.0868, 0.5786, 0.4544], ["O", 0.7276, 0.6706, 0.467], ["O", 0.8797, 0.7263, 0.808], ["Nb", 0.1666, 0.4621, 0.7818], ["O", 0.1801, 0.0797, 0.9282], ["O", 0.0072, 0.1385, 0.7626], ["O", 0.8782, 0.8946, 0.4421], ["O", 0.3263, 0.95, 0.8753], ["O", 0.665, 0.0454, 0.6341], ["Zr", 0.7659, 0.1788, 0.8089], ["O", 0.7771, 0.3028, 0.7696], ["O", 0.88, 0.052, 0.815], ["Nb", 0.6967, 0.2716, 0.5261], ["Nb", 0.5691, 0.9371, 0.7773], ["O", 0.5333, 0.8779, 0.6614], ["O", 0.01, 0.9018, 0.9177], ["Nb", 0.7394, 0.651, 0.8155], ["O", 0.6731, 0.6711, 0.8632], ["O", 0.16, 0.2843, 0.8002], ["Nb", 0.9043, 0.8849, 0.8206], ["O", 0.5032, 0.5388, 0.4762], ["O", 0.4242, 0.524, 0.7366], ["Zr", 0.2364, 0.9595, 0.4831], ["Zr", 0.777, 0.6147, 0.6703], ["O", 0.6854, 0.8363, 0.8094], ["Nb", 0.084, 0.6615, 0.6339], ["Nb", 0.4018, 0.8007, 0.6591], ["Zr", 0.9615, 0.4639, 0.8452], ["O", 0.6394, 0.6044, 0.7758], ["O", 0.3471, 0.3816, 0.8827], ["O", 0.2137, 0.4118, 0.725], ["Nb", 0.6141, 0.9543, 0.5138], ["O", 0.0847, 0.8178, 0.6237], ["O", 0.356, 0.914, 0.44], ["Zr", 0.397, 0.4062, 0.5151], ["O", 0.105, 0.2007, 0.5664], ["Nb", 0.6034, 0.6545, 0.4985], ["Zr", 0.7046, 0.9306, 0.6766], ["Zr", 0.3644, 0.03, 0.8261], ["Zr", 0.0537, 0.1609, 0.8204], ["O", 0.2736, 0.5292, 0.5135], ["Nb", 0.5283, 0.648, 0.7379], ["O", 0.7407, 0.479, 0.6355], ["O", 0.8404, 0.0274, 0.7004], ["O", 0.041, 0.885, 0.8415], ["O", 0.9624, 0.02, 0.546], ["O", 0.6503, 0.0818, 0.7879], ["O", 0.8368, 0.1967, 0.5525], ["O", 0.9319, 0.3223, 0.7052], ["O", 0.3981, 0.6997, 0.6148], ["O", 0.2864, 0.0081, 0.5344], ["O", 0.3912, 0.1966, 0.8304], ["O", 0.7358, 0.2466, 0.4773], ["O", 0.5284, 0.2565, 0.9071], ["O", 0.6291, 0.6186, 0.9827], ["O", 0.8151, 0.965, 0.9574], ["O", 0.3872, 0.7039, 0.7008], ["Nb", 0.9647, 0.1531, 0.5818], ["O", 0.2215, 0.8188, 0.9176], ["O", 0.2152, 0.1069, 0.4602], ["O", 0.6528, 0.2531, 0.5976], ["O", 0.9943, 0.1129, 0.8791], ["O", 0.3211, 0.2702, 0.5335], ["O", 0.2156, 0.0709, 0.6187], ["O", 0.6176, 0.6435, 0.6945], ["O", 0.1657, 0.634, 0.6778], ["O", 0.1792, 0.5702, 0.6009], ["O", 0.6936, 0.789, 0.9238], ["O", 0.9292, 0.3812, 0.8983], ["O", 0.9537, 0.0916, 0.4634], ["Zr", 0.2764, 0.142, 0.5668], ["O", 0.9094, 0.725, 0.9575], ["O", 0.0753, 0.6716, 0.5367], ["Nb", 0.1529, 0.2657, 0.9279], ["O", 0.1146, 0.42, 0.9393], ["O", 0.3745, 0.3672, 0.4542], ["Nb", 0.6497, 0.6343, 0.9265], ["O", 0.3361, 0.5079, 0.9487], ["O", 0.4091, 0.4686, 0.5741], ["O", 0.9251, 0.2788, 0.8353], ["O", 0.5023, 0.7824, 0.7633], ["O", 0.2431, 0.7652, 0.4788], ["O", 0.8206, 0.8783, 0.8708], ["Nb", 0.932, 0.9729, 0.4963], ["Nb", 0.775, 0.3551, 0.6039], ["O", 0.5595, 0.3468, 0.5212], ["O", 0.6272, 0.122, 0.5367], ["O", 0.8887, 0.4177, 0.9793], ["O", 0.5489, 0.8098, 0.5027], ["Nb", 0.8916, 0.2251, 0.8945], ["O", 0.7709, 0.4042, 0.5538], ["O", 0.2794, 0.2562, 0.9576], ["Zr", 0.6292, 0.8615, 0.8673], ["Zr", 0.9666, 0.5329, 0.937], ["Zr", 0.1507, 0.9602, 0.8876], ["O", 0.4866, 0.7871, 0.8839], ["O", 0.2756, 0.8891, 0.6579], ["O", 0.9408, 0.6138, 0.6424]]}, "structure_after_r2scan": {"lattice_angstrom": [[11.782, 0.0, 0.0], [0.0, 11.782, 0.0], [0.0, 0.0, 34.766]], "sites_fractional": [["Ga", 0.9678, 0.0001, 0.4143], ["In", 0.265, 0.244, 0.4285], ["Ga", 0.9972, 0.4922, 0.423], ["In", 0.2715, 0.7645, 0.4194], ["Ga", 0.4835, 0.9881, 0.4232], ["In", 0.7917, 0.2853, 0.4242], ["Ga", 0.4683, 0.4718, 0.4282], ["In", 0.781, 0.7596, 0.424], ["As", 0.1201, 0.3623, 0.3847], ["As", 0.3955, 0.1312, 0.381], ["As", 0.114, 0.8793, 0.3818], ["As", 0.3864, 0.6164, 0.3823], ["As", 0.6136, 0.3739, 0.3868], ["As", 0.8715, 0.1367, 0.3753], ["As", 0.6138, 0.8635, 0.3855], ["As", 0.8958, 0.6272, 0.3796], ["Ga", 0.005, 0.2523, 0.3379], ["In", 0.2538, 0.0058, 0.3403], ["Ga", 0.003, 0.7531, 0.338], ["In", 0.2444, 0.494, 0.3402], ["Ga", 0.5065, 0.2548, 0.3394], ["In", 0.7387, 0.9923, 0.3392], ["Ga", 0.5016, 0.7472, 0.3393], ["In", 0.7475, 0.5017, 0.3416], ["As", 0.1151, 0.125, 0.2965], ["As", 0.385, 0.375, 0.2965], ["As", 0.1151, 0.625, 0.2965], ["As", 0.385, 0.875, 0.2965], ["As", 0.6151, 0.125, 0.2965], ["As", 0.885, 0.375, 0.2965], ["As", 0.6151, 0.625, 0.2965], ["As", 0.885, 0.875, 0.2965], ["Ga", 0.0, 0.0, 0.2542], ["In", 0.25, 0.25, 0.2542], ["Ga", 0.0, 0.5, 0.2542], ["In", 0.25, 0.75, 0.2542], ["Ga", 0.5, 0.0, 0.2542], ["In", 0.75, 0.25, 0.2542], ["Ga", 0.5, 0.5, 0.2542], ["In", 0.75, 0.75, 0.2542], ["As", 0.1151, 0.375, 0.2118], ["As", 0.385, 0.125, 0.2118], ["As", 0.1151, 0.875, 0.2118], ["As", 0.385, 0.625, 0.2118], ["As", 0.6151, 0.375, 0.2118], ["As", 0.885, 0.125, 0.2118], ["As", 0.6151, 0.875, 0.2118], ["As", 0.885, 0.625, 0.2118], ["Ga", 0.0, 0.25, 0.1694], ["In", 0.25, 0.0, 0.1694], ["Ga", 0.0, 0.75, 0.1694], ["In", 0.25, 0.5, 0.1694], ["Ga", 0.5, 0.25, 0.1694], ["In", 0.75, 0.0, 0.1694], ["Ga", 0.5, 0.75, 0.1694], ["In", 0.75, 0.5, 0.1694], ["As", 0.1151, 0.125, 0.1271], ["As", 0.385, 0.375, 0.1271], ["As", 0.1151, 0.625, 0.1271], ["As", 0.385, 0.875, 0.1271], ["As", 0.6151, 0.125, 0.1271], ["As", 0.885, 0.375, 0.1271], ["As", 0.6151, 0.625, 0.1271], ["As", 0.885, 0.875, 0.1271], ["Ga", 0.0071, 0.9948, 0.0805], ["In", 0.248, 0.2517, 0.0834], ["Ga", 0.0002, 0.4984, 0.0845], ["In", 0.2443, 0.7576, 0.081], ["Ga", 0.4975, 0.9956, 0.0845], ["In", 0.7588, 0.2446, 0.0867], ["Ga", 0.4981, 0.4979, 0.0863], ["In", 0.7463, 0.7556, 0.0853], ["As", 0.1105, 0.3729, 0.04], ["As", 0.3836, 0.1219, 0.0413], ["As", 0.1263, 0.8907, 0.0303], ["As", 0.3688, 0.6027, 0.0445], ["As", 0.6265, 0.3764, 0.0475], ["As", 0.8865, 0.131, 0.0391], ["As", 0.6042, 0.868, 0.0407], ["As", 0.8844, 0.6304, 0.0456], ["Ga", 0.9656, 0.2832, 0.9959], ["In", 0.2728, 0.0624, 0.9779], ["Ga", 0.0149, 0.7303, 0.0007], ["In", 0.2228, 0.5061, 0.9925], ["Ga", 0.5251, 0.2374, 0.0084], ["In", 0.7239, 0.0216, 0.0053], ["Ga", 0.4973, 0.7118, 0.0062], ["In", 0.7506, 0.5042, 0.0035], ["O", 0.4038, 0.7616, 0.9688], ["O", 0.9492, 0.8975, 0.7641], ["O", 0.5475, 0.0332, 0.4695], ["O", 0.4283, 0.1353, 0.5979], ["O", 0.1778, 0.0504, 0.8332], ["O", 0.6178, 0.6154, 0.545], ["Nb", 0.2775, 0.5264, 0.712], ["Nb", 0.967, 0.0152, 0.7303], ["Nb", 0.1256, 0.96, 0.6428], ["O", 0.6099, 0.1367, 0.9763], ["O", 0.7937, 0.1904, 0.9388], ["O", 0.1388, 0.2583, 0.8704], ["O", 0.7718, 0.7762, 0.6687], ["Nb", 0.1637, 0.6312, 0.4998], ["O", 0.404, 0.9887, 0.9457], ["O", 0.0129, 0.2247, 0.9472], ["O", 0.9185, 0.2784, 0.6188], ["Nb", 0.8614, 0.8444, 0.9275], ["O", 0.4889, 0.3507, 0.9748], ["Nb", 0.4373, 0.4018, 0.9286], ["O", 0.5415, 0.5049, 0.9072], ["O", 0.7413, 0.1912, 0.871], ["Nb", 0.2803, 0.2988, 0.8408], ["O", 0.1194, 0.4857, 0.835], ["O", 0.0881, 0.6111, 0.9763], ["Nb", 0.6408, 0.149, 0.9194], ["O", 0.2035, 0.587, 0.7592], ["O", 0.6237, 0.0035, 0.9016], ["O", 0.0896, 0.9904, 0.6952], ["O", 0.3157, 0.4204, 0.8093], ["O", 0.5624, 0.9533, 0.5668], ["O", 0.8179, 0.5316, 0.7216], ["O", 0.4136, 0.9811, 0.7735], ["O", 0.997, 0.4333, 0.7778], ["O", 0.6367, 0.9322, 0.7314], ["O", 0.5088, 0.9415, 0.837], ["Nb", 0.33, 0.5343, 0.6106], ["O", 0.7725, 0.5449, 0.9356], ["Nb", 0.8682, 0.3933, 0.7453], ["O", 0.9621, 0.5841, 0.885], ["O", 0.9918, 0.0364, 0.6224], ["O", 0.3348, 0.4742, 0.6596], ["Nb", 0.5778, 0.0953, 0.5937], ["O", 0.8853, 0.4133, 0.444], ["Nb", 0.3693, 0.8491, 0.9257], ["O", 0.8079, 0.5061, 0.8212], ["O", 0.7621, 0.9416, 0.507], ["O", 0.0713, 0.9097, 0.4904], ["O", 0.0882, 0.5696, 0.4569], ["O", 0.7313, 0.6713, 0.472], ["O", 0.87, 0.7226, 0.8069], ["Nb", 0.1633, 0.4513, 0.7842], ["O", 0.1848, 0.0897, 0.9251], ["O", 0.0016, 0.1345, 0.763], ["O", 0.8813, 0.8944, 0.4421], ["O", 0.3082, 0.9172, 0.8716], ["O", 0.6565, 0.0353, 0.6357], ["Zr", 0.7612, 0.1702, 0.8122], ["O", 0.7691, 0.2933, 0.7725], ["O", 0.8793, 0.0452, 0.8165], ["Nb", 0.6969, 0.2739, 0.5267], ["Nb", 0.5636, 0.9254, 0.7793], ["O", 0.5299, 0.8594, 0.6646], ["O", 0.002, 0.8975, 0.917], ["Nb", 0.7317, 0.6441, 0.8154], ["O", 0.6689, 0.6585, 0.8644], ["O", 0.1616, 0.2753, 0.7999], ["Nb", 0.9038, 0.8778, 0.8214], ["O", 0.4974, 0.5459, 0.4748], ["O", 0.4181, 0.5089, 0.7387], ["Zr", 0.2361, 0.9592, 0.4828], ["Zr", 0.7741, 0.6039, 0.6725], ["O", 0.6696, 0.8197, 0.8109], ["Nb", 0.0813, 0.6501, 0.6353], ["Nb", 0.3969, 0.7852, 0.6606], ["Zr", 0.9544, 0.4573, 0.847], ["O", 0.6307, 0.593, 0.7771], ["O", 0.3165, 0.3402, 0.894], ["O", 0.2113, 0.3962, 0.7285], ["Nb", 0.6091, 0.9624, 0.5129], ["O", 0.0841, 0.8072, 0.6256], ["O", 0.3557, 0.9118, 0.4403], ["Zr", 0.3972, 0.4056, 0.5149], ["O", 0.1069, 0.198, 0.5692], ["Nb", 0.596, 0.6593, 0.4985], ["Zr", 0.6982, 0.9224, 0.6784], ["Zr", 0.3536, 0.0134, 0.8267], ["Zr", 0.0464, 0.1553, 0.8215], ["O", 0.2785, 0.5326, 0.5175], ["Nb", 0.5217, 0.6344, 0.7382], ["O", 0.7455, 0.4686, 0.6374], ["O", 0.8372, 0.0173, 0.7014], ["O", 0.0394, 0.8735, 0.8422], ["O", 0.9514, 0.034, 0.5441], ["O", 0.6469, 0.0662, 0.794], ["O", 0.8251, 0.2028, 0.5601], ["O", 0.9195, 0.3152, 0.7078], ["O", 0.3888, 0.6832, 0.617], ["O", 0.2911, 0.0091, 0.5336], ["O", 0.3815, 0.1819, 0.8336], ["O", 0.7461, 0.2411, 0.4795], ["O", 0.5312, 0.2506, 0.908], ["O", 0.6052, 0.6235, 0.9789], ["O", 0.8138, 0.9519, 0.9603], ["O", 0.3799, 0.6876, 0.7023], ["Nb", 0.9655, 0.1512, 0.584], ["O", 0.2112, 0.8456, 0.9291], ["O", 0.2138, 0.1056, 0.4598], ["O", 0.649, 0.2512, 0.6028], ["O", 0.9885, 0.1013, 0.8797], ["O", 0.3211, 0.2666, 0.5308], ["O", 0.2168, 0.0538, 0.6168], ["O", 0.6104, 0.6255, 0.6951], ["O", 0.1628, 0.6221, 0.6792], ["O", 0.1713, 0.5529, 0.6028], ["O", 0.698, 0.777, 0.9243], ["O", 0.9221, 0.3794, 0.8999], ["O", 0.9574, 0.0937, 0.4614], ["Zr", 0.2779, 0.1414, 0.5661], ["O", 0.9114, 0.7164, 0.9574], ["O", 0.0775, 0.6695, 0.5383], ["Nb", 0.1641, 0.2723, 0.9272], ["O", 0.1154, 0.4221, 0.9388], ["O", 0.3702, 0.3708, 0.4542], ["Nb", 0.645, 0.6239, 0.9247], ["O", 0.3389, 0.5051, 0.9482], ["O", 0.4046, 0.4483, 0.5768], ["O", 0.9195, 0.2714, 0.8374], ["O", 0.4996, 0.7721, 0.7617], ["O", 0.2389, 0.7631, 0.4789], ["O", 0.8149, 0.8693, 0.8703], ["Nb", 0.9299, 0.9775, 0.4944], ["Nb", 0.7781, 0.3454, 0.6046], ["O", 0.5622, 0.3519, 0.5189], ["O", 0.6217, 0.1291, 0.5384], ["O", 0.8946, 0.4157, 0.9804], ["O", 0.5482, 0.8171, 0.5009], ["Nb", 0.8965, 0.2194, 0.8981], ["O", 0.7669, 0.4058, 0.5558], ["O", 0.2682, 0.2525, 0.9656], ["Zr", 0.6225, 0.852, 0.87], ["Zr", 0.968, 0.5302, 0.9386], ["Zr", 0.1408, 0.9606, 0.8895], ["O", 0.4913, 0.7756, 0.8956], ["O", 0.2746, 0.8788, 0.66], ["O", 0.9384, 0.6063, 0.6458]]}, "definitions": "The barrier for holes is the channel's valence edge less the insulator's, and that for electrons is the insulator's conduction edge less the channel's. By our own rule, the glass's valence edge passes over one filled level for every 20 anions, which in oxides usually puts it 0.2 to 0.7 eV under the highest, and with nitrogen can put it further. Its conduction edge passes over up to as many empty levels that are spread over fewer than ten atoms.", "run_times": ["r²SCAN and HSE06 on the channel's crystal in our DFT code (8 atoms): 279 s on 16 vCPUs (AMD EPYC).", "melt, quench and vibrations of the glass with PET-MAD, 6 runs (97 atoms): 950 to 1,126 s each on 4 vCPUs (Intel Xeon).", "r²SCAN relaxation of the glass in our DFT code, 6 runs (97 atoms): 210 to 1,498 s each on 16 vCPUs (AMD EPYC, Intel Xeon).", "levels of the glass in our DFT code, once with HSE06 and twice with dielectric-dependent PBE0, 6 runs (97 atoms): 181 to 534 s each on 16 vCPUs (AMD EPYC, Intel Xeon).", "melt and quench of the insulator on the channel with PET-MAD, 10 runs (234 atoms): 508 to 1,313 s each on 16 vCPUs (AMD EPYC, Intel Xeon).", "r²SCAN relaxation of the stack in our DFT code, 10 runs (234 atoms): 307 to 776 s each on 16 vCPUs (AMD EPYC, Intel Xeon)."]}